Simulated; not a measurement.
{"formula": "KBPO4F", "space_group": "Cc", "property": "phonon spectrum", "method": {"name": "harmonic phonons by finite displacements in r²SCAN", "program": "Our DFT code for the forces and phonopy 4.13 for the dynamical matrices, with our own scripts for the force constants, their interpolation and the sums", "known_error": "In our tests of r²SCAN on insulators without moments, the highest optical frequency at Γ, without any longitudinal shift, was typically 1.3% from the measured one (91 crystals) and the entropy at 298 K 1.2% (62), with nine in ten within about 6 and 4%, but one soft polar mode was 30% too low. Those tests had phonopy's usual interpolation, and not this one, which hasn't been tested against measurement. It's least sure for the softest sound waves, which it can make too stiff or too soft, and so for the displacements, above all in layers, chains or molecules."}, "notes": ["The force constants are from frozen waves at 6 distinct wavevectors, on a superlattice that is at least 8 Å across.", "The LO–TO splitting is from Born charges and ε∞ found by perturbation theory in our DFT code with r²SCAN.", "The optical frequencies at Γ are without the shift of the longitudinal modes.", "On a superlattice under 10 Å across the displacements may be off by 5% or more, since it has few of the long waves on which they rest.", "The sums over the modes are given whether or not the crystal survives to each temperature, and leave out anharmonicity and thermal expansion.", "An instability between the calculated wavevectors could be missed, as could a weak one to a uniform strain.", "The Debye temperature is that of a Debye spectrum with the same mean frequency, and can lie far from the usual one, which rests on the sound waves.", "Wavevectors q are in the reciprocal axes of the conventional cell. After ≡ comes the shortest equivalent one.", "The remaining notes are on the crystal's structure and ground state.", "The gap in r²SCAN is typically 20 to 30% too narrow, by our tests."], "structure": {"cell": {"a": 4.303, "b": 7.906, "c": 12.104, "beta": 90.33}, "sites": [["K", "4a", 0, 0.1511, 0], ["B", "4a", 0.096, 0.1602, 0.6992], ["P", "4a", 0.089, 0.4832, 0.7798], ["O", "4a", 0.2401, 0.3203, 0.7312], ["O", "4a", 0.3383, 0.0315, 0.6915], ["O", "4a", 0.3538, 0.3824, 0.2774], ["O", "4a", 0.4724, 0.0308, 0.3946], ["F", "4a", 0.4706, 0.3261, 0.0907]], "relaxed_in": "r²SCAN", "starting_structure": "a calculated one from the Materials Cloud three-dimensional crystals database, as copied in the data set Massive Atomic Diversity"}, "values": {"has_imaginary_modes": false, "highest_frequency_cm-1": 1300, "optical_frequencies_at_gamma_cm-1": [58, 59, 88, 91, 93, 110, 113, 146, 157, 163, 164, 176, 183, 260, 261, 310, 311, 345, 345, 446, 446, 512, 516, 552, 553, 587, 587, 621, 622, 631, 631, 941, 941, 952, 953, 972, 973, 986, 998, 1001, 1020, 1099, 1122, 1235, 1293], "highest_longitudinal_frequency_at_gamma_cm-1": 1300, "frequencies_at_zone_boundary_cm-1": {"q = (0, 0, 1/2)": [36, 36, 39, 39, 58, 58, 96, 96, 111, 111, 157, 157, 171, 171, 190, 190, 260, 260, 311, 311, 345, 345, 446, 446, 516, 516, 553, 553, 587, 587, 622, 622, 631, 631, 941, 941, 953, 953, 973, 973, 998, 998, 1020, 1020, 1122, 1122, 1293, 1293], "q = (1/2, 1/2, 0)": [69, 78, 87, 96, 104, 108, 117, 126, 127, 136, 140, 153, 206, 212, 255, 271, 311, 322, 332, 342, 364, 377, 401, 420, 444, 463, 499, 519, 552, 560, 608, 636, 679, 707, 888, 889, 961, 968, 976, 988, 1001, 1006, 1113, 1134, 1148, 1158, 1222, 1231], "q = (1/2, 1/2, 1/2)": [72, 77, 83, 95, 106, 111, 120, 124, 128, 135, 140, 152, 206, 212, 256, 271, 311, 322, 333, 341, 364, 377, 401, 420, 444, 463, 499, 519, 552, 560, 608, 636, 679, 707, 888, 889, 961, 968, 976, 988, 1000, 1006, 1113, 1134, 1148, 1156, 1223, 1230], "q = (1, 0, 0) ≡ (0, 1, 0)": [77, 87, 88, 96, 103, 108, 115, 116, 126, 128, 142, 146, 169, 174, 261, 266, 309, 310, 358, 362, 405, 405, 454, 454, 488, 488, 498, 500, 544, 544, 570, 570, 665, 667, 880, 881, 988, 989, 995, 995, 1018, 1021, 1123, 1128, 1155, 1156, 1220, 1229], "q = (1, 0, 1/2) ≡ (0, 1, 1/2)": [86, 86, 88, 88, 105, 105, 115, 115, 130, 130, 143, 143, 172, 172, 263, 263, 310, 310, 360, 360, 405, 405, 454, 454, 488, 488, 499, 499, 544, 544, 570, 570, 666, 666, 881, 881, 989, 989, 995, 995, 1020, 1020, 1126, 1126, 1155, 1155, 1225, 1225]}, "dispersion_cm-1": {"(ζ, 0, 0)": {"ζ = 0": [0, 0, 0, 58, 59, 88, 91, 95, 113, 124, 149, 157, 164, 164, 177, 183, 260, 261, 310, 311, 345, 349, 446, 446, 516, 525, 553, 553, 587, 589, 622, 623, 631, 663, 941, 941, 953, 956, 973, 978, 986, 998, 1020, 1099, 1122, 1146, 1249, 1293], "ζ = 1/2*": [72, 74, 102, 106, 108, 117, 122, 130, 133, 137, 147, 153, 232, 232, 257, 258, 300, 300, 332, 333, 372, 373, 395, 396, 441, 444, 514, 515, 583, 583, 613, 614, 693, 695, 864, 865, 983, 983, 989, 993, 1012, 1012, 1117, 1126, 1135, 1141, 1224, 1229], "ζ = 1": [77, 87, 88, 96, 103, 108, 115, 116, 126, 128, 142, 146, 169, 174, 261, 266, 309, 310, 358, 362, 405, 405, 454, 454, 488, 488, 498, 500, 544, 544, 570, 570, 665, 667, 880, 881, 988, 989, 995, 995, 1018, 1021, 1123, 1128, 1155, 1156, 1220, 1229]}, "(0, ζ, 0)": {"ζ = 0": [0, 0, 0, 58, 59, 88, 92, 93, 110, 125, 146, 160, 163, 167, 176, 186, 260, 262, 311, 311, 345, 345, 446, 447, 512, 518, 552, 579, 587, 595, 621, 628, 631, 641, 941, 949, 952, 957, 972, 986, 991, 1001, 1019, 1099, 1122, 1149, 1235, 1293], "ζ = 1/2*": [53, 70, 73, 88, 93, 105, 113, 119, 128, 140, 146, 149, 168, 173, 226, 227, 272, 275, 318, 320, 369, 372, 428, 431, 517, 519, 551, 553, 568, 571, 597, 597, 641, 655, 900, 903, 975, 975, 992, 992, 1015, 1032, 1081, 1113, 1123, 1153, 1228, 1254], "ζ = 1": [77, 87, 88, 96, 103, 108, 115, 116, 126, 128, 142, 146, 169, 174, 261, 266, 309, 310, 358, 362, 405, 405, 454, 454, 488, 488, 498, 500, 544, 544, 570, 570, 665, 667, 880, 881, 988, 989, 995, 995, 1018, 1021, 1123, 1128, 1155, 1156, 1220, 1229]}, "(0, 0, ζ)": {"ζ = 0": [0, 0, 0, 58, 59, 88, 91, 93, 110, 113, 156, 157, 164, 173, 183, 198, 260, 261, 310, 312, 345, 345, 446, 446, 515, 516, 553, 553, 587, 587, 622, 622, 631, 631, 941, 941, 953, 953, 973, 973, 998, 998, 1020, 1020, 1122, 1122, 1293, 1293], "ζ = 1/4*": [20, 20, 30, 52, 52, 80, 93, 95, 110, 112, 156, 157, 167, 173, 184, 195, 260, 261, 310, 312, 345, 345, 446, 446, 515, 516, 553, 553, 587, 587, 622, 622, 631, 631, 941, 941, 953, 953, 973, 973, 998, 998, 1020, 1020, 1122, 1122, 1293, 1293], "ζ = 1/2": [36, 36, 39, 39, 58, 58, 96, 96, 111, 111, 157, 157, 171, 171, 190, 190, 260, 260, 311, 311, 345, 345, 446, 446, 516, 516, 553, 553, 587, 587, 622, 622, 631, 631, 941, 941, 953, 953, 973, 973, 998, 998, 1020, 1020, 1122, 1122, 1293, 1293]}}, "density_of_states": {"bin_width_cm-1": 100, "percent_of_modes": [8, 19, 9, 9, 7, 11, 7, 0, 3, 9, 5, 7, 4]}, "mean_frequency_cm-1": 530, "mean_frequency_by_element_cm-1": {"K": 120, "B": 865, "P": 653, "O": 562, "F": 355}, "debye_temperature_of_the_mean_frequency_K": 1017, "widest_gap_cm-1": 144, "branch_groups": [{"branches": 34, "range_cm-1": [0, 707], "kinetic_energy_percent": {"O": 51, "K": 18, "F": 16, "P": 11}}, {"branches": 12, "range_cm-1": [851, 1158], "kinetic_energy_percent": {"O": 46, "B": 38, "P": 12}}, {"branches": 2, "range_cm-1": [1218, 1300], "kinetic_energy_percent": {"O": 56, "P": 40}}], "zero_point_energy_meV_per_atom": 98.6, "vibrational_free_energy_meV_per_atom": {"50 K": 98, "100 K": 97, "200 K": 88, "298 K": 74, "600 K": 0, "1000 K": -147}, "vibrational_entropy_J_per_K_mol_atoms": {"50 K": 1.5, "100 K": 4.9, "200 K": 11.3, "298 K": 16.7, "600 K": 29.5, "1000 K": 40.9}, "isochoric_heat_capacity_J_per_K_mol_atoms": {"50 K": 3.1, "100 K": 6.9, "200 K": 11.9, "298 K": 15.4, "600 K": 21.0, "1000 K": 23.3}, "isochoric_specific_heat_at_298_K_J_per_g_K": 0.75, "mean_on_site_force_constant_N_per_m": {"K": 37, "B": 527, "P": 1060, "O": 418, "F": 206}, "rms_displacement_along_one_axis_at_298_K_Å": {"K": 0.131, "B": 0.089, "P": 0.083, "O": 0.105, "F": 0.122}, "rms_displacement_along_one_axis_at_0_K_Å": {"K": 0.063, "B": 0.053, "P": 0.042, "O": 0.059, "F": 0.065}, "rms_displacement_by_axis_at_298_K_Å": {"K": {"a": 0.135, "b": 0.134, "c": 0.122}, "B": {"a": 0.083, "b": 0.079, "c": 0.104}, "P": {"a": 0.076, "b": 0.072, "c": 0.099}, "O": {"a": 0.098, "b": 0.095, "c": 0.121}, "F": {"a": 0.125, "b": 0.131, "c": 0.111}}}, "ground_state": {"method": "r²SCAN", "program": "our DFT code", "energy_above_hull_meV_per_atom": 0, "magnetic_order": "none"}, "notes_on_the_results": {"notes": ["For the interpolation, each force constant, apart from the dipoles' part, which is summed by Ewald's method, is shared among its pair's periodic images, with weights that fall as the seventh power of their distance, and the shares are then adjusted to meet Born and Huang's conditions of rotational invariance and zero stress. That leaves the modes at the superlattice's own wavevectors as they were calculated.", "The zone's boundary is listed only where a wave doubles the cell. The softest mode there has 42% of its kinetic energy on O, 20% on P, 19% on K and 11% on F.", "The dispersion's lines are in the reciprocal axes of the conventional cell, and run from Γ up to the wave that doubles the primitive cell. A point with * is interpolated, which is least sure for the lowest branches, and can make a real mode imaginary, or an imaginary one real. At ζ = 0 the longitudinal modes have their shift for that direction. On a superlattice under 10 Å across, a low mode with * can be off by half or more, as one was in our test of HfVGe.", "The remaining notes are on the crystal's structure and ground state.", "An estimate puts this formula's other structure higher. It rests on a stored DFT result in VASP's r²SCAN, shifted by a fit to the scale of our DFT code's r²SCAN. Only the shift depends on a structure that a learned potential relaxed."]}, "run_times": {"this_property": ["Our DFT code, r²SCAN single point, 49 runs (16 atoms, 64 k-points): 12 to 19 s each on 4 vCPUs (AMD EPYC), summing to 11 min.", "Our DFT code, r²SCAN single point, 168 runs (32 atoms, 32 k-points): 7 to 16 s each on 16 vCPUs (AMD EPYC), summing to 31 min.", "Our DFT code, r²SCAN DFPT permittivity and Born charges with their ground state (16 atoms, 48 k-points, further k-points of its own for the field's response): 12 s on 16 vCPUs (AMD EPYC).", "phonopy, phonon spectrum and thermal properties from given force constants (16 atoms): 19 s on 4 vCPUs (Intel Xeon).", "phonopy, phonon spectrum and thermal properties from given force constants (16 atoms): 66 s on 1 vCPU (Intel Xeon).", "phonopy, phonon density of states from given force constants (16 atoms): 26 s on 1 vCPU (Intel Xeon).", "phonopy, phonon dispersion from given force constants (16 atoms): 1 s on 1 vCPU (Intel Xeon).", "Together these used 9.2 vCPU-hours."]}}